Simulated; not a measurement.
{"material": "amorphous SiO₂/largely crystalline HfO₂ with an oxide layer of 75% Ti and 25% Sr", "family": "dipole layers between amorphous silica and largely crystalline hafnia", "design": {"dopant": "Ti", "codopant": "Sr", "share": 25}, "added_cations_1e14_per_cm2": {"Sr": 1.81, "Ti": 5.44}, "method": "Learned potentials made this structure. NEP89 quenched the two films, and PET-MAD relaxed them, and then, with every mass set to 25 u, melted the middle of the stack at 5000 K, held it at 3200 K for 4.5 ps, cooled it to 1400 K in 9 ps and then to 100 K, and relaxed it. r²SCAN at 500 eV (PAW, Γ point, dipole correction) then relaxed it for up to 12 steps, towards 0.12 eV/Å. Atoms tagged 0 stayed where the potentials put them, and those tagged 2 moved as one body. The undoped stacks' and crystalline oxides' values were calculated beforehand in the DFT code, with the same PAW files. A threshold shift is the vacuum step of a blank, which is the same stack with a layer of HfO₂, less this stack's.", "check_against_measurements": "This method missed its check: for six elements, differences between mean shifts were 0.32 V off, where 0.25 was allowed and predicting no change gives 0.44. That supports a large change's direction, and not its size. The other quantities are unchecked. Measured with Sr alone, in other stacks: the most negative of five caps of unknown dose (Kirsch et al., Applied Physics Letters, 2008), whose shifts were 0.25 to 0.6 V in size (Sivasubramani et al., VLSI Symposium 2007). Measured with Ti alone, in other stacks: about +0.25 V for 1 nm of its oxide (Maeng et al., Applied Physics Letters 96, 082905, 2010).", "limits": "There is no silicon channel, gate metal or fixed charge, and the layer was put at the interface by hand. The potentials have no explicit long-range electrostatics. PET-MAD's energies favour large dipoles more than r²SCAN's do, so it probably exaggerates differences between layers. The slab's free faces can set its gap. The melt's height is fixed by an assumed volume for each oxide, which the added thickness mostly repeats.", "note": "This is one small glass. Its step scatters from glass to glass by 0.6 to 1.2 V, depending on the layer, so only the mean of many is a prediction. A state's shares are as the DFT code divides it among the atoms, and another division would give other shares.", "zero_of_the_shifts": "The blank only adds HfO₂ to HfO₂, which should shift nothing, yet its vacuum step lies 0.26 ± 0.05 V from that of the stack with no layer, for an unknown cause. So the zero of these shifts is unsure by about that much, and those from the blank were mostly more negative than the measured ones.", "threshold_shift_of_all_cells_V": {"mean": -0.443, "standard_error": 0.079, "cells": 128, "mean_from_the_stack_with_no_layer": -0.178}, "r2SCAN": {"vacuum_step_hafnia_less_silica_eV": -0.416, "slab_gap_eV": 2.428, "highest_filled_state_shares": {"Si": 0.0, "O": 0.96, "Hf": 0.04, "Sr": 0.0, "Ti": 0.0}, "lowest_empty_state_shares": {"Si": 0.0, "O": 0.2, "Hf": 0.03, "Sr": 0.0, "Ti": 0.77}, "threshold_shift_V": -1.605, "largest_force_left_eV_per_angstrom": 0.074, "dopants": {"Sr": {"effective_coordination_number": 6.62, "oxygen_bond_angstrom": 2.61, "share_of_its_oxygens_on_Si": 0.25, "share_of_its_oxygens_on_Hf": 0.75}, "Ti": {"effective_coordination_number": 4.27, "oxygen_bond_angstrom": 1.874, "share_of_its_oxygens_on_Si": 0.29, "share_of_its_oxygens_on_Hf": 0.62}}, "Si_O_Si_bridges": 43, "oxygens_on_one_Si": 10, "O_O_bonds": 0}, "structure_from_the_learned_potentials": {"cell_angstrom": [10.5, 10.5, 29.0], "elements": "Si O O Si O O Si O O O O O O O O O O O Si Si O Si O O O O Si Si O O Si O O Si Si O Si O Si Si O O O O Si Si O O O O O O O Si Si O O O Si Si Si O O Si O O O Si O O O Si O Hf Hf O Hf O O O Hf O O Hf O O O O O O Hf Hf Hf O O O O Hf O Hf Hf O O Hf Hf O O Hf O Hf Hf O Hf O Hf O Hf O O O O O Hf O O Hf O O O Hf O O O O O O O O O O O Hf O Hf Sr O Ti O O O O Ti O O Sr Ti O O Ti O Ti O O O Ti O", "tags": "1101100101110010011011110110010001000101000001111001001000110110100010101112221221122122211212112222111212211222211211112211221211212112212211121111111111111111111111", "positions_angstrom": [[2.614, 0.626, 10.758], [3.407, 6.641, 9.843], [6.627, 9.704, 5.416], [9.412, 2.175, 11.864], [7.856, 5.789, 12.436], [6.718, 4.893, 7.61], [4.509, 2.993, 8.323], [5.871, 2.958, 9.202], [7.6, 8.615, 7.708], [0.174, 1.647, 12.736], [5.679, 6.018, 11.016], [7.06, 9.711, 10.188], [5.556, 5.339, 5.273], [1.045, 4.351, 5.934], [3.844, 10.226, 10.019], [8.348, 3.036, 8.273], [1.243, 9.675, 5.547], [7.707, 4.62, 10.151], [9.687, 8.342, 13.228], [0.204, 8.68, 6.323], [4.512, 8.2, 11.788], [8.365, 9.916, 11.123], [0.183, 9.621, 13.531], [1.102, 7.739, 10.054], [4.457, 6.346, 7.392], [8.4, 0.956, 11.571], [4.744, 7.24, 10.527], [7.862, 9.688, 6.493], [9.864, 2.401, 6.236], [1.082, 4.72, 10.448], [4.021, 10.445, 8.433], [7.293, 3.114, 5.825], [2.915, 6.08, 5.3], [1.009, 3.183, 9.92], [3.371, 5.82, 8.455], [4.822, 3.277, 6.744], [7.117, 3.914, 8.854], [9.536, 9.449, 10.134], [1.555, 5.878, 6.189], [7.292, 5.953, 10.94], [3.652, 4.265, 8.872], [3.831, 10.454, 5.312], [1.917, 5.953, 7.77], [3.85, 1.557, 8.522], [6.113, 4.17, 6.271], [0.315, 0.67, 14.005], [5.486, 7.966, 9.285], [8.397, 8.971, 12.45], [4.044, 10.416, 16.333], [1.891, 1.73, 6.165], [5.171, 9.845, 7.451], [2.214, 2.207, 10.535], [8.015, 0.734, 6.981], [0.844, 2.901, 6.67], [8.349, 4.637, 13.489], [9.223, 9.119, 5.815], [2.683, 10.059, 7.597], [0.941, 3.118, 8.283], [0.487, 9.117, 9.528], [7.044, 8.395, 9.221], [2.395, 0.167, 6.11], [10.403, 7.199, 12.341], [7.061, 7.208, 15.899], [8.362, 2.306, 6.802], [1.327, 10.355, 10.162], [4.749, 7.971, 5.393], [0.517, 7.113, 5.932], [4.431, 6.442, 5.778], [7.834, 7.202, 10.04], [0.293, 8.938, 7.93], [10.071, 2.673, 10.492], [5.069, 9.499, 5.852], [10.246, 9.132, 17.953], [5.937, 9.004, 15.983], [6.24, 9.113, 19.697], [3.641, 9.036, 21.908], [4.758, 7.287, 22.197], [6.123, 0.284, 23.669], [4.383, 1.869, 18.17], [3.64, 5.541, 21.908], [4.756, 0.286, 22.194], [0.054, 7.41, 20.043], [8.526, 3.245, 12.708], [7.422, 9.03, 23.297], [3.641, 2.038, 21.906], [7.959, 8.478, 18.899], [8.891, 5.533, 21.908], [6.168, 2.03, 21.71], [8.566, 0.28, 23.719], [9.697, 5.145, 14.203], [8.887, 3.63, 18.306], [2.173, 9.034, 23.301], [1.373, 4.929, 16.708], [3.317, 3.788, 23.72], [4.502, 7.393, 16.076], [2.72, 5.745, 18.004], [8.566, 3.779, 23.718], [4.756, 3.789, 22.194], [8.571, 7.282, 23.725], [7.418, 2.029, 23.295], [3.975, 3.988, 18.226], [8.428, 5.589, 17.859], [2.286, 0.426, 19.8], [2.17, 2.036, 23.296], [4.095, 7.26, 18.175], [0.874, 3.787, 23.67], [8.893, 9.03, 21.908], [1.1, 9.279, 19.654], [9.393, 7.84, 14.728], [10.01, 7.282, 22.2], [10.006, 3.781, 22.195], [0.922, 9.025, 21.717], [7.421, 5.531, 23.297], [7.615, 10.057, 16.723], [9.429, 7.255, 18.513], [3.322, 7.289, 23.727], [0.918, 1.927, 19.471], [7.361, 4.742, 14.848], [1.68, 0.778, 14.852], [4.943, 0.173, 20.045], [6.169, 9.028, 21.713], [6.129, 7.282, 23.671], [8.867, 6.174, 15.702], [10.005, 3.505, 19.934], [6.124, 3.785, 23.669], [2.17, 5.537, 23.3], [10.208, 0.228, 20.032], [0.918, 2.03, 21.712], [2.969, 8.5, 14.0], [5.924, 1.949, 19.592], [6.169, 5.532, 21.712], [1.937, 3.385, 18.381], [0.919, 5.53, 21.715], [10.109, 3.848, 16.706], [4.836, 3.643, 20.016], [3.317, 0.288, 23.719], [8.89, 2.029, 21.905], [9.829, 1.194, 15.203], [0.879, 7.281, 23.676], [0.875, 0.286, 23.67], [5.288, 5.636, 17.901], [5.623, 5.55, 15.83], [4.897, 7.544, 20.004], [10.007, 0.281, 22.195], [1.36, 8.77, 15.924], [7.42, 0.415, 19.355], [4.089, 9.458, 13.004], [4.55, 3.855, 16.278], [2.579, 8.761, 18.27], [2.009, 6.132, 15.237], [1.796, 3.25, 15.642], [3.2, 6.603, 14.001], [3.14, 0.44, 12.305], [5.302, 9.003, 17.925], [3.755, 1.994, 14.89], [3.456, 0.232, 17.987], [7.091, 2.942, 18.354], [2.497, 6.196, 12.391], [1.148, 6.386, 11.248], [5.46, 9.779, 14.137], [8.687, 10.39, 18.114], [9.79, 1.645, 17.935], [1.723, 0.904, 17.445], [0.041, 6.604, 16.885], [0.628, 1.98, 16.306], [4.672, 5.598, 14.088]]}, "structure_after_r2SCAN": {"cell_angstrom": [10.5, 10.5, 29.0], "elements": "Si O O Si O O Si O O O O O O O O O O O Si Si O Si O O O O Si Si O O Si O O Si Si O Si O Si Si O O O O Si Si O O O O O O O Si Si O O O Si Si Si O O Si O O O Si O O O Si O Hf Hf O Hf O O O Hf O O Hf O O O O O O Hf Hf Hf O O O O Hf O Hf Hf O O Hf Hf O O Hf O Hf Hf O Hf O Hf O Hf O O O O O Hf O O Hf O O O Hf O O O O O O O O O O O Hf O Hf Sr O Ti O O O O Ti O O Sr Ti O O Ti O Ti O O O Ti O", "tags": "1101100101110010011011110110010001000101000001111001001000110110100010101112221221122122211212112222111212211222211211112211221211212112212211121111111111111111111111", "positions_angstrom": [[2.593, 0.55, 10.762], [3.414, 6.648, 9.835], [6.627, 9.704, 5.416], [9.428, 2.102, 11.906], [7.858, 5.744, 12.44], [6.718, 4.893, 7.61], [4.509, 2.993, 8.323], [5.871, 2.96, 9.202], [7.6, 8.615, 7.708], [0.203, 1.631, 12.794], [5.681, 5.996, 11.004], [7.074, 9.697, 10.193], [5.556, 5.339, 5.273], [1.045, 4.351, 5.934], [3.853, 10.212, 10.014], [8.348, 3.036, 8.273], [1.243, 9.675, 5.547], [7.716, 4.61, 10.148], [9.668, 8.28, 13.23], [0.204, 8.68, 6.323], [4.529, 8.177, 11.803], [8.364, 9.844, 11.159], [0.157, 9.574, 13.431], [1.043, 7.624, 10.023], [4.457, 6.346, 7.392], [8.427, 0.861, 11.673], [4.751, 7.229, 10.531], [7.862, 9.688, 6.493], [9.864, 2.401, 6.236], [1.037, 4.625, 10.479], [4.021, 10.445, 8.433], [7.293, 3.114, 5.825], [2.915, 6.08, 5.3], [0.973, 3.101, 9.921], [3.371, 5.82, 8.455], [4.822, 3.277, 6.744], [7.117, 3.914, 8.854], [9.535, 9.386, 10.165], [1.555, 5.878, 6.189], [7.295, 5.935, 10.946], [3.652, 4.265, 8.872], [3.831, 10.454, 5.312], [1.917, 5.953, 7.77], [3.85, 1.557, 8.522], [6.113, 4.17, 6.271], [0.32, 0.58, 14.015], [5.488, 7.965, 9.29], [8.347, 8.854, 12.455], [3.932, 10.167, 16.498], [1.891, 1.73, 6.165], [5.171, 9.845, 7.451], [2.181, 2.12, 10.5], [8.015, 0.734, 6.981], [0.844, 2.901, 6.67], [8.335, 4.585, 13.494], [9.223, 9.119, 5.815], [2.683, 10.059, 7.597], [0.941, 3.118, 8.283], [0.467, 9.035, 9.537], [7.047, 8.383, 9.224], [2.395, 0.167, 6.11], [10.377, 7.117, 12.358], [7.028, 7.146, 15.91], [8.362, 2.306, 6.802], [1.339, 10.24, 10.166], [4.749, 7.971, 5.393], [0.517, 7.113, 5.932], [4.431, 6.442, 5.778], [7.831, 7.183, 10.039], [0.293, 8.938, 7.93], [10.051, 2.547, 10.493], [5.069, 9.499, 5.852], [10.237, 9.018, 17.957], [5.864, 8.899, 16.038], [6.251, 8.985, 19.744], [3.616, 8.918, 21.94], [4.734, 7.169, 22.229], [6.099, 0.166, 23.701], [4.399, 1.764, 18.138], [3.615, 5.423, 21.94], [4.731, 0.168, 22.226], [0.002, 7.296, 20.066], [8.525, 3.196, 12.703], [7.397, 8.912, 23.329], [3.616, 1.92, 21.938], [7.969, 8.364, 18.944], [8.867, 5.415, 21.94], [6.143, 1.912, 21.742], [8.541, 0.162, 23.751], [9.682, 5.078, 14.228], [8.86, 3.516, 18.319], [2.148, 8.916, 23.333], [1.374, 4.795, 16.724], [3.292, 3.67, 23.752], [4.453, 7.294, 16.128], [2.72, 5.631, 18.001], [8.541, 3.661, 23.75], [4.731, 3.671, 22.226], [8.546, 7.164, 23.757], [7.394, 1.912, 23.327], [3.992, 3.904, 18.248], [8.444, 5.477, 17.835], [2.26, 0.322, 19.854], [2.146, 1.918, 23.328], [4.093, 7.148, 18.244], [0.85, 3.669, 23.702], [8.868, 8.912, 21.94], [1.055, 9.158, 19.708], [9.404, 7.8, 14.741], [9.985, 7.164, 22.232], [9.981, 3.664, 22.227], [0.897, 8.907, 21.749], [7.396, 5.413, 23.329], [7.556, 9.973, 16.77], [9.433, 7.154, 18.506], [3.298, 7.171, 23.759], [0.881, 1.837, 19.506], [7.338, 4.698, 14.834], [1.666, 0.605, 14.898], [4.888, 0.048, 20.022], [6.144, 8.91, 21.745], [6.104, 7.164, 23.703], [8.853, 6.138, 15.694], [9.962, 3.388, 19.95], [6.1, 3.667, 23.701], [2.146, 5.419, 23.332], [10.187, 0.118, 20.062], [0.893, 1.912, 21.744], [2.923, 8.376, 14.002], [5.908, 1.828, 19.62], [6.144, 5.414, 21.744], [1.95, 3.287, 18.454], [0.894, 5.412, 21.747], [10.138, 3.68, 16.752], [4.808, 3.504, 20.042], [3.292, 0.17, 23.751], [8.866, 1.911, 21.937], [9.81, 1.077, 15.205], [0.854, 7.163, 23.708], [0.85, 0.168, 23.702], [5.293, 5.535, 17.942], [5.593, 5.489, 15.842], [4.897, 7.42, 20.061], [9.982, 0.163, 22.227], [1.476, 8.719, 16.017], [7.389, 0.291, 19.403], [4.024, 9.392, 13.041], [4.542, 3.797, 16.28], [2.572, 8.626, 18.401], [2.04, 5.917, 15.203], [1.802, 3.077, 15.709], [3.175, 6.484, 13.971], [3.062, 0.338, 12.314], [5.354, 8.814, 17.98], [3.812, 1.758, 15.168], [3.428, 0.144, 18.178], [7.065, 2.827, 18.384], [2.499, 6.126, 12.33], [1.098, 6.299, 11.255], [5.326, 9.786, 14.23], [8.655, 10.275, 18.144], [9.732, 1.517, 17.964], [1.695, 0.818, 17.538], [0.059, 6.49, 16.867], [0.586, 1.852, 16.352], [4.722, 5.614, 14.062]]}, "run_times": ["melt and quench of 2 cells with the learned potential PET-MAD, 64 runs (166 atoms): 2,059 to 6,243 s each on 4 vCPUs (AMD EPYC, Intel Xeon).", "r²SCAN relaxation, 128 runs (166 atoms): 95 to 902 s each on 16 vCPUs (AMD EPYC, Intel Xeon).", "HSE06 single point, 4 runs (166 atoms): 474 to 616 s each on 16 vCPUs (AMD EPYC)."]}